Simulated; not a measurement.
{"formula": "SiC", "space_group": "P3m1", "property": "point defect", "of": {"defect": "N on C's site", "site": ["C", "1a", 0, 0, 0.5509]}, "method": {"name": "HSE06 supercell at one k-point, with the atoms held where r²SCAN left them after a search in PBEsol, and corrected for its size", "program": "VASP 6.6.1, with our DFT code for the band gap and the permittivities, and pydefect 0.10.1 for the correction", "known_error": "Twenty donors' levels were 0.13 eV from measured ones on average, but the eight deeper than 0.1 eV were 0.3 off and the worst 1.2."}, "notes": ["Only the nearest neighbours are listed, so longer bonds may be left out.", "The remaining notes are on the crystal's structure and ground state.", "The gap in r²SCAN is typically 20 to 30% too narrow, by our tests."], "caution": "Some of these results are doubtful; see the notes after them.", "structure": {"cell": {"a": 3.078, "c": 12.593}, "sites": [["Si", "1a", 0, 0, 0], ["Si", "1a", 0, 0, 0.4005], ["Si", "1b", "1/3", "2/3", 0.2001], ["Si", "1b", "1/3", "2/3", 0.6005], ["Si", "1c", "2/3", "1/3", 0.8003], ["C", "1a", 0, 0, 0.15], ["C", "1a", 0, 0, 0.5509], ["C", "1b", "1/3", "2/3", 0.3505], ["C", "1b", "1/3", "2/3", 0.7505], ["C", "1c", "2/3", "1/3", 0.9503]], "relaxed_in": "r²SCAN", "starting_structure": "a calculated one from the Materials Project"}, "values": {"host_band_gap_eV": 2.63, "stable_charges": [1, 0], "transition_levels": [{"charges": "+1/0", "above_valence_band_eV": 2.58, "below_conduction_band_eV": 0.05, "kind": "shallow donor"}]}, "measured": ["Measured on SiC (6H, P63mc): defect level below the conduction band 85 meV (for N, donor, approximate).", "Measured on SiC (4H, P63mc): defect level below the conduction band 55 meV (for N, donor).", "Measured on SiC (4H, P63mc): defect level below the conduction band 100 meV, or 0.1 eV (for N, donor, level D2).", "Measured on SiC (4H, P63mc): defect level below the conduction band 0.033 eV (for N, donor, shallow h site).", "Measured on SiC (4H, P63mc): defect level below the conduction band 126 meV (for N, 298 K, donor, cubic site).", "Measured on SiC (α (hexagonal), P63mc): defect level below the conduction band 0.15 eV (for N, donor, extrapolated to zero impurity concentration, assuming m*=0.6 and g=1, Hall effect and conductivity)."], "ground_state": {"method": "r²SCAN", "program": "our DFT code", "energy_above_hull_meV_per_atom": 0, "magnetic_order": "none"}, "notes_on_the_results": {"notes": ["Charges from +1 to −1 were calculated, in a supercell of 120 atoms whose images lie 10.7 Å apart. There, at one mean-value k-point, away from Γ, VASP relaxed twelve defect structures with PBEsol, and then, with r²SCAN, the best at each charge that the defect held. A relaxation stops, often at its first step in the second functional, once it is predicted to gain under 4 meV more in the first or 8 meV in the second, and that gain is counted. One that runs out of steps may have up to 50 meV left. The size correction (after Kumagai and Oba) uses a static permittivity of 9.8 to 10.2 by axis. Of three sites it is on the one that is lowest at a charge of +1, by 0.06 and 0.08 eV in PBEsol. Its other charges were started only there, and on another site its levels may differ. Of the five sites that C has, only three were calculated.", "VASP then ran HSE06 on two of the defect's structures and on the perfect cell, with the atoms held. Those are the states that were stable in r²SCAN or might become so, and the hybrid hasn't tested any other charge. The valence-band top is the perfect cell's highest level, moved by r²SCAN's step from its k-point to the true top, and the gap of 2.6 eV is HSE06's by our DFT code.", "As the Fermi level rises through the gap, the defect's charge goes from +1 to 0. (+1/0) is shallow: no deeper state of its electron was found, and a hydrogen-like model with a calculated band mass of 0.36 free-electron masses binds it by roughly 0.05 eV. No negative state was found to be stable in the gap.", "Counting from the valence-band top, the study from r²SCAN's energies, in the same gap, has (+1/0) shallow, about 0.05 eV from the conduction-band bottom by a hydrogen-like model.", "At a charge of +1, it has 4 Si at 1.91 Å, where C had 4 Si at 1.89 Å.", "In HSE06 some of the charge is in a band at a charge of 0, so that state is left out.", "At a charge of −1 the extra electrons spread widely from each of the search's usual starting structures that settled in PBEsol, whose conduction band lies too low. So four distorted starting structures were relaxed again at a k-point where that band lies 0.56 eV higher. None gave a settled structure with those electrons localised in the gap. A DX centre isn't ruled out.", "These further numbers aren't settled. A state at a charge of 0 isn't counted, since some of the charge is in a band. If it is counted, then by HSE06's own states, at +1 and 0, (+1/0) lies 0.13 eV inside the conduction band. The energy of so spread an electron depends on the cell. At its one k-point, the perfect crystal's lowest empty level lies 0.47 eV above the conduction-band bottom, and the electron gains up to 0.11 eV by exchange with itself.", "A shallow level's depth isn't the hybrid's own, since the model takes its mass and permittivity from the study in r²SCAN. HSE06 often makes so wide a gap too narrow, by a few tenths of an eV or, in the widest, by over 2 eV, so levels may lie further from one edge or both than is given, and one just inside the true gap may be missed.", "Another form of this crystal is 1 meV per atom lower, so this one may be unstable to a distortion that this supercell can't hold.", "The remaining notes are on the crystal's structure and ground state.", "Another structure of this formula is level with the crystal within the error of its estimate. The estimate rests on a stored DFT result in VASP's r²SCAN, shifted by a fit to the scale of our DFT code's r²SCAN. Only the shift depends on a structure that a learned potential relaxed."]}, "run_times": {"this_property": ["Our DFT code, r²SCAN single point (10 atoms, 144 k-points): 7 s on 4 vCPUs (AMD EPYC).", "Our DFT code, HSE06 single point with band energies (10 atoms, 144 k-points, bands at 1 k-point): 27 s on 16 vCPUs (AMD EPYC).", "Our DFT code, r²SCAN single point with band energies (10 atoms, 225 k-points, bands at 4 k-points): 5 s on 4 vCPUs (AMD EPYC).", "Our DFT code, r²SCAN DFPT Γ-point phonons, permittivity and Born charges with their ground state (10 atoms, 144 k-points, further k-points of its own for the field's response): 15 s on 16 vCPUs (AMD EPYC).", "pydefect, finite-size charge corrections, 12 runs: 2 to 3 s each on 4 vCPUs (AMD EPYC), summing to 30 s.", "Its runs, timed or not, include those on the perfect crystal, and the semilocal search for the defect's structures."]}}